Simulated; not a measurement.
{"formula": "LiY5Se8", "space_group": "F-43m", "property": "spin–orbit splittings at the band edges", "method": {"name": "r²SCAN with spin–orbit coupling", "program": "dft", "known_error": "In our tests on 11 semiconductors with no atom heavier than tellurium, r²SCAN's split-off energies were typically 5% under the measured ones (in Carrier and Wei, arXiv:cond-mat/0403409), while its gaps are usually too narrow, and its spin splittings have had only one test against measurement (Sakano et al., arXiv:1205.3005)."}, "notes": ["The bands, and so the gap, were made self-consistent with spin–orbit coupling, with no atom moved.", "The remaining notes are on the crystal's structure and ground state.", "The gap in r²SCAN+rVV10 is typically 20 to 30% too narrow, by our tests."], "structure": {"cell": {"a": 11.729}, "sites": [["Li", "4a", 0, 0, 0], ["Y", "4c", 0.25, 0.25, 0.25], ["Y", "16e", 0.63, 0.63, 0.63], ["Se", "16e", 0.3837, 0.3837, 0.3837], ["Se", "16e", 0.8704, 0.8704, 0.8704]], "relaxed_in": "r²SCAN+rVV10", "starting_structure": "a calculated one from the Alexandria database"}, "values": {"r²SCAN_gap_without_the_coupling_eV": 2.32, "r²SCAN_gap_with_the_coupling_eV": 2.2, "valence_top_at": "Γ", "conduction_bottom_at": "Γ", "valence_split_off_energy_eV": 0.35, "valence_spin_splitting_meV": 0, "conduction_spin_splitting_meV": 0}, "ground_state": {"method": "r²SCAN+rVV10", "program": "dft", "energy_above_hull_meV_per_atom": 66, "magnetic_order": "none"}, "notes_on_the_results": {"notes": ["Without the coupling, the valence edge at Γ is a threefold level. With it, the edge there is fourfold, counting spins, and a twofold level lies 348 meV lower, which is the split-off energy.", "Without the coupling, the conduction edge isn't a threefold level that lies clear of the other bands, so it gets no split-off energy.", "Spins at the valence edge: the band's two branches lie within 1 meV of each other. At Γ the level is fourfold, or nearly, so no one linear coefficient describes it.", "Spins at the conduction edge: the band's two branches lie within 1 meV of each other. At Γ the level is fourfold, or nearly, so no one linear coefficient describes it."]}, "run_times": {"this_property": ["r²SCAN single point, 2 runs (14 atoms): 17 s (3×3×3 k-mesh) and 22 s (5×5×5 k-mesh) on 4 vCPUs (Intel Xeon).", "r²SCAN single point with band energies, 2 runs (14 atoms, 3×3×3 k-mesh): 17 s (bands at 2 k-points) and 33 s (bands at 22 k-points) on 4 vCPUs (Intel Xeon).", "r²SCAN+SOC single point with band energies (14 atoms, 3×3×3 k-mesh, with a search for the band edges over many further k-points): 67 s on 16 vCPUs (Intel Xeon).", "Together these used 24 vCPU-minutes."]}}